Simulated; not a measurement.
{"formula": "BaGd2ZnO5", "space_group": "Pnma", "property": "infrared spectrum", "method": {"name": "r²SCAN, from the harmonic vibrations at Γ and the Born charges, with those charges from Berry phases, and with the electronic permittivity in HSE06", "program": "dft", "known_error": "In our tests of r²SCAN on 200 measured infrared and Raman lines of 41 crystals, half of the frequencies were within 1.6% and nine in ten within 7%, soft ones worst, but no intensity was compared with a measurement; none of those tests was on a magnet."}, "notes": ["By symmetry, the optical modes are 16Ag + 11B1g + 16B2g + 11B3g, seen in Raman spectra alone; 15B1u + 10B2u + 15B3u, seen in infrared spectra alone; and 11Au, seen in neither.", "Only a few kinds of bond are examined in naming a mode's motion, so it may also stretch others.", "The lines are at their harmonic, transverse frequencies. Stability away from Γ wasn't calculated. Intensities are areas, averaged over directions and for a mole of the formula as it's written. A relative one has the largest as 100, and is null where symmetry forbids the line. Brackets give the direction of the field that is absorbed. Only the main shares of the kinetic energy are given.", "The remaining notes are on the crystal's structure and ground state.", "The gap in r²SCAN is typically 20 to 30% too narrow, by our tests.", "r²SCAN can choose the wrong magnetic order, or give one to a crystal that really has none."], "caution": "Some of these results are doubtful; see the notes after them.", "values": {"infrared_active_lines": 40, "strongest_line_cm-1": 286, "its_intensity_km_per_mol": 1423, "total_intensity_km_per_mol": 6947, "highest_polar_longitudinal_frequency_cm-1": 593, "lines": [{"frequency_cm-1": 51, "symmetry": "B3g", "relative_intensity": null, "raman_active": true, "kinetic_energy": "Gd 51%, O 23%, Ba 18%"}, {"frequency_cm-1": 52, "symmetry": "Au", "relative_intensity": null, "raman_active": false, "kinetic_energy": "Gd 54%, Ba 20%, O 17%"}, {"frequency_cm-1": 57, "symmetry": "Ag", "relative_intensity": null, "raman_active": true, "kinetic_energy": "Ba 57%, Gd 33%"}, {"frequency_cm-1": 68, "symmetry": "B3u (∥ a)", "relative_intensity": 0, "raman_active": false, "kinetic_energy": "Ba 74%, Gd 22%"}, {"frequency_cm-1": 71, "symmetry": "B2g", "relative_intensity": null, "raman_active": true, "kinetic_energy": "Ba 89%"}, {"frequency_cm-1": 79, "symmetry": "Au", "relative_intensity": null, "raman_active": false, "kinetic_energy": "Ba 66%, Gd 25%"}, {"frequency_cm-1": 84, "symmetry": "B3u (∥ a)", "relative_intensity": 2, "raman_active": false, "kinetic_energy": "Ba 67%, Gd 29%"}, {"frequency_cm-1": 86, "symmetry": "B2u (∥ b)", "relative_intensity": 8, "raman_active": false, "kinetic_energy": "Ba 46%, O 40%"}, {"frequency_cm-1": 88, "symmetry": "B1g", "relative_intensity": null, "raman_active": true, "kinetic_energy": "Ba 61%, O 30%"}, {"frequency_cm-1": 88, "symmetry": "B1u (∥ c)", "relative_intensity": 3, "raman_active": false, "kinetic_energy": "Ba 78%"}, {"frequency_cm-1": 89, "symmetry": "Ag", "relative_intensity": null, "raman_active": true, "kinetic_energy": "Ba 80%, Zn 16%"}, {"frequency_cm-1": 93, "symmetry": "B1u (∥ c)", "relative_intensity": 4, "raman_active": false, "kinetic_energy": "Ba 79%"}, {"frequency_cm-1": 94, "symmetry": "B1g", "relative_intensity": null, "raman_active": true, "kinetic_energy": "Gd 45%, Zn 37%"}, {"frequency_cm-1": 98, "symmetry": "Ag", "relative_intensity": null, "raman_active": true, "kinetic_energy": "Gd 45%, Ba 39%"}, {"frequency_cm-1": 100, "symmetry": "B2g", "relative_intensity": null, "raman_active": true, "kinetic_energy": "Ba 80%"}, {"frequency_cm-1": 102, "symmetry": "B3g", "relative_intensity": null, "raman_active": true, "kinetic_energy": "Ba 63%, O 31%"}, {"frequency_cm-1": 104, "symmetry": "B1g", "relative_intensity": null, "raman_active": true, "kinetic_energy": "O 42%, Ba 29%, Gd 28%"}, {"frequency_cm-1": 104, "symmetry": "Au", "relative_intensity": null, "raman_active": false, "kinetic_energy": "O 70%, Zn 19%"}, {"frequency_cm-1": 107, "symmetry": "B2u (∥ b)", "relative_intensity": 0, "raman_active": false, "kinetic_energy": "O 54%, Ba 30%"}, {"frequency_cm-1": 109, "symmetry": "B3u (∥ a)", "relative_intensity": 0, "raman_active": false, "kinetic_energy": "Gd 68%"}, {"frequency_cm-1": 113, "symmetry": "Ag", "relative_intensity": null, "raman_active": true, "kinetic_energy": "Gd 92%"}, {"frequency_cm-1": 119, "symmetry": "B2g", "relative_intensity": null, "raman_active": true, "kinetic_energy": "Gd 75%, Zn 15%"}, {"frequency_cm-1": 121, "symmetry": "B3g", "relative_intensity": null, "raman_active": true, "kinetic_energy": "O 67%"}, {"frequency_cm-1": 132, "symmetry": "B1u (∥ c)", "relative_intensity": 0, "raman_active": false, "kinetic_energy": "Gd 90%"}, {"frequency_cm-1": 132, "symmetry": "B2g", "relative_intensity": null, "raman_active": true, "kinetic_energy": "Gd 89%"}, {"frequency_cm-1": 133, "symmetry": "B2g", "relative_intensity": null, "raman_active": true, "kinetic_energy": "Gd 76%"}, {"frequency_cm-1": 135, "symmetry": "B2u (∥ b)", "relative_intensity": 0, "raman_active": false, "kinetic_energy": "Gd 85%"}, {"frequency_cm-1": 136, "symmetry": "Ag", "relative_intensity": null, "raman_active": true, "kinetic_energy": "Gd 87%"}, {"frequency_cm-1": 139, "symmetry": "Au", "relative_intensity": null, "raman_active": false, "kinetic_energy": "Gd 63%, O 22%"}, {"frequency_cm-1": 141, "symmetry": "B1u (∥ c)", "relative_intensity": 0, "raman_active": false, "kinetic_energy": "Gd 84%"}, {"frequency_cm-1": 150, "symmetry": "B3u (∥ a)", "relative_intensity": 7, "raman_active": false, "kinetic_energy": "Gd 37%, Zn 32%, Ba 22%"}, {"frequency_cm-1": 151, "symmetry": "B1g", "relative_intensity": null, "raman_active": true, "kinetic_energy": "Gd 59%, O 23%, Zn 18%"}, {"frequency_cm-1": 152, "symmetry": "B1u (∥ c)", "relative_intensity": 4, "raman_active": false, "kinetic_energy": "Gd 78%, Zn 18%"}, {"frequency_cm-1": 154, "symmetry": "B3g", "relative_intensity": null, "raman_active": true, "kinetic_energy": "Gd 56%, Zn 36%"}, {"frequency_cm-1": 157, "symmetry": "B2g", "relative_intensity": null, "raman_active": true, "kinetic_energy": "Zn 57%, Gd 33%"}, {"frequency_cm-1": 168, "symmetry": "B1u (∥ c)", "relative_intensity": 3, "raman_active": false, "kinetic_energy": "Zn 74%"}, {"frequency_cm-1": 170, "symmetry": "B3u (∥ a)", "relative_intensity": 0, "raman_active": false, "kinetic_energy": "Gd 66%, Zn 27%"}, {"frequency_cm-1": 173, "symmetry": "Ag", "relative_intensity": null, "raman_active": true, "kinetic_energy": "Gd 64%, Zn 31%"}, {"frequency_cm-1": 173, "symmetry": "B3g", "relative_intensity": null, "raman_active": true, "kinetic_energy": "O 56%, Gd 27%"}, {"frequency_cm-1": 176, "symmetry": "B2u (∥ b)", "relative_intensity": 0, "raman_active": false, "kinetic_energy": "Zn 74%, Gd 19%"}, {"frequency_cm-1": 181, "symmetry": "B3g", "relative_intensity": null, "raman_active": true, "kinetic_energy": "O 37%, Gd 36%, Zn 27%"}, {"frequency_cm-1": 185, "symmetry": "Ag", "relative_intensity": null, "raman_active": true, "kinetic_energy": "Zn 47%, Gd 32%"}, {"frequency_cm-1": 187, "symmetry": "B3u (∥ a)", "relative_intensity": 11, "raman_active": false, "kinetic_energy": "Gd 60%, Zn 22%, O 16%"}, {"frequency_cm-1": 188, "symmetry": "B1g", "relative_intensity": null, "raman_active": true, "kinetic_energy": "O 61%, Gd 22%"}, {"frequency_cm-1": 190, "symmetry": "B2g", "relative_intensity": null, "raman_active": true, "kinetic_energy": "Gd 61%, Zn 26%"}, {"frequency_cm-1": 192, "symmetry": "Au", "relative_intensity": null, "raman_active": false, "kinetic_energy": "O 40%, Zn 29%, Gd 29%"}, {"frequency_cm-1": 206, "symmetry": "B2u (∥ b)", "relative_intensity": 49, "raman_active": false, "kinetic_energy": "O 91%"}, {"frequency_cm-1": 217, "symmetry": "Au", "relative_intensity": null, "raman_active": false, "kinetic_energy": "O 89%", "motion": "stretches Gd–O"}, {"frequency_cm-1": 232, "symmetry": "B2g", "relative_intensity": null, "raman_active": true, "kinetic_energy": "Zn 67%, Gd 23%"}, {"frequency_cm-1": 236, "symmetry": "B3u (∥ a)", "relative_intensity": 0, "raman_active": false, "kinetic_energy": "Zn 53%, Gd 33%"}, {"frequency_cm-1": 242, "symmetry": "Ag", "relative_intensity": null, "raman_active": true, "kinetic_energy": "Zn 55%, Gd 33%"}, {"frequency_cm-1": 247, "symmetry": "B1u (∥ c)", "relative_intensity": 2, "raman_active": false, "kinetic_energy": "Zn 51%, Gd 33%, O 16%"}, {"frequency_cm-1": 248, "symmetry": "B1g", "relative_intensity": null, "raman_active": true, "kinetic_energy": "O 48%, Gd 27%, Zn 23%"}, {"frequency_cm-1": 252, "symmetry": "Au", "relative_intensity": null, "raman_active": false, "kinetic_energy": "O 70%, Gd 16%", "motion": "bends ZnO₅ groups"}, {"frequency_cm-1": 255, "symmetry": "B2g", "relative_intensity": null, "raman_active": true, "kinetic_energy": "O 89%", "motion": "turns ZnO₅ groups"}, {"frequency_cm-1": 256, "symmetry": "Ag", "relative_intensity": null, "raman_active": true, "kinetic_energy": "O 87%"}, {"frequency_cm-1": 257, "symmetry": "B2u (∥ b)", "relative_intensity": 46, "raman_active": false, "kinetic_energy": "O 93%", "motion": "stretches Gd–O"}, {"frequency_cm-1": 258, "symmetry": "B1u (∥ c)", "relative_intensity": 17, "raman_active": false, "kinetic_energy": "O 83%", "motion": "bends ZnO₅ groups"}, {"frequency_cm-1": 261, "symmetry": "B3u (∥ a)", "relative_intensity": 71, "raman_active": false, "kinetic_energy": "O 74%", "motion": "stretches Gd–O"}, {"frequency_cm-1": 265, "symmetry": "B2u (∥ b)", "relative_intensity": 2, "raman_active": false, "kinetic_energy": "O 95%", "motion": "bends ZnO₅ groups"}, {"frequency_cm-1": 275, "symmetry": "Ag", "relative_intensity": null, "raman_active": true, "kinetic_energy": "O 92%", "motion": "stretches Gd–O"}, {"frequency_cm-1": 277, "symmetry": "B3g", "relative_intensity": null, "raman_active": true, "kinetic_energy": "O 93%", "motion": "stretches Gd–O"}, {"frequency_cm-1": 278, "symmetry": "B1g", "relative_intensity": null, "raman_active": true, "kinetic_energy": "O 93%", "motion": "stretches Gd–O"}, {"frequency_cm-1": 284, "symmetry": "Au", "relative_intensity": null, "raman_active": false, "kinetic_energy": "O 92%", "motion": "stretches Gd–O"}, {"frequency_cm-1": 286, "symmetry": "B1u (∥ c)", "relative_intensity": 100, "raman_active": false, "kinetic_energy": "O 79%", "motion": "stretches Gd–O"}, {"frequency_cm-1": 295, "symmetry": "B3g", "relative_intensity": null, "raman_active": true, "kinetic_energy": "O 89%", "motion": "bends ZnO₅ groups"}, {"frequency_cm-1": 301, "symmetry": "B1g", "relative_intensity": null, "raman_active": true, "kinetic_energy": "O 93%"}, {"frequency_cm-1": 307, "symmetry": "B3u (∥ a)", "relative_intensity": 57, "raman_active": false, "kinetic_energy": "O 85%", "motion": "stretches Gd–O"}, {"frequency_cm-1": 319, "symmetry": "Au", "relative_intensity": null, "raman_active": false, "kinetic_energy": "O 99%", "motion": "stretches Gd–O"}, {"frequency_cm-1": 320, "symmetry": "B3g", "relative_intensity": null, "raman_active": true, "kinetic_energy": "O 98%", "motion": "stretches Zn–O antisymmetrically"}, {"frequency_cm-1": 329, "symmetry": "B1g", "relative_intensity": null, "raman_active": true, "kinetic_energy": "O 98%", "motion": "stretches Gd–O"}, {"frequency_cm-1": 330, "symmetry": "B3u (∥ a)", "relative_intensity": 9, "raman_active": false, "kinetic_energy": "O 81%", "motion": "bends ZnO₅ groups"}, {"frequency_cm-1": 330, "symmetry": "B2u (∥ b)", "relative_intensity": 45, "raman_active": false, "kinetic_energy": "O 93%", "motion": "stretches Zn–O antisymmetrically"}, {"frequency_cm-1": 331, "symmetry": "Ag", "relative_intensity": null, "raman_active": true, "kinetic_energy": "O 95%", "motion": "stretches Gd–O"}, {"frequency_cm-1": 338, "symmetry": "B1u (∥ c)", "relative_intensity": 0, "raman_active": false, "kinetic_energy": "O 98%", "motion": "stretches Gd–O"}, {"frequency_cm-1": 338, "symmetry": "B2g", "relative_intensity": null, "raman_active": true, "kinetic_energy": "O 98%", "motion": "bends ZnO₅ groups"}, {"frequency_cm-1": 361, "symmetry": "B2u (∥ b)", "relative_intensity": 9, "raman_active": false, "kinetic_energy": "O 100%", "motion": "bends ZnO₅ groups"}, {"frequency_cm-1": 368, "symmetry": "B3g", "relative_intensity": null, "raman_active": true, "kinetic_energy": "O 100%", "motion": "bends ZnO₅ groups"}, {"frequency_cm-1": 373, "symmetry": "Au", "relative_intensity": null, "raman_active": false, "kinetic_energy": "O 99%", "motion": "stretches Gd–O"}, {"frequency_cm-1": 377, "symmetry": "B3u (∥ a)", "relative_intensity": 3, "raman_active": false, "kinetic_energy": "O 98%", "motion": "bends ZnO₅ groups"}, {"frequency_cm-1": 378, "symmetry": "B1g", "relative_intensity": null, "raman_active": true, "kinetic_energy": "O 99%", "motion": "stretches Gd–O"}, {"frequency_cm-1": 380, "symmetry": "B1u (∥ c)", "relative_intensity": 0, "raman_active": false, "kinetic_energy": "O 97%", "motion": "stretches Gd–O"}, {"frequency_cm-1": 398, "symmetry": "Ag", "relative_intensity": null, "raman_active": true, "kinetic_energy": "O 98%", "motion": "bends ZnO₅ groups"}, {"frequency_cm-1": 408, "symmetry": "B2g", "relative_intensity": null, "raman_active": true, "kinetic_energy": "O 94%", "motion": "bends ZnO₅ groups"}, {"frequency_cm-1": 411, "symmetry": "B2u (∥ b)", "relative_intensity": 10, "raman_active": false, "kinetic_energy": "O 99%", "motion": "stretches Gd–O"}, {"frequency_cm-1": 417, "symmetry": "Au", "relative_intensity": null, "raman_active": false, "kinetic_energy": "O 99%", "motion": "stretches Zn–O antisymmetrically"}, {"frequency_cm-1": 435, "symmetry": "B2g", "relative_intensity": null, "raman_active": true, "kinetic_energy": "O 96%", "motion": "bends ZnO₅ groups"}, {"frequency_cm-1": 436, "symmetry": "Ag", "relative_intensity": null, "raman_active": true, "kinetic_energy": "O 96%", "motion": "stretches Zn–O antisymmetrically"}, {"frequency_cm-1": 440, "symmetry": "B1u (∥ c)", "relative_intensity": 16, "raman_active": false, "kinetic_energy": "O 98%", "motion": "stretches Gd–O"}, {"frequency_cm-1": 443, "symmetry": "B1g", "relative_intensity": null, "raman_active": true, "kinetic_energy": "O 99%", "motion": "stretches Zn–O antisymmetrically"}, {"frequency_cm-1": 450, "symmetry": "Ag", "relative_intensity": null, "raman_active": true, "kinetic_energy": "O 96%", "motion": "bends ZnO₅ groups"}, {"frequency_cm-1": 455, "symmetry": "B3g", "relative_intensity": null, "raman_active": true, "kinetic_energy": "O 99%", "motion": "stretches Zn–O antisymmetrically"}, {"frequency_cm-1": 460, "symmetry": "B3u (∥ a)", "relative_intensity": 1, "raman_active": false, "kinetic_energy": "O 99%", "motion": "stretches Gd–O"}, {"frequency_cm-1": 486, "symmetry": "B2g", "relative_intensity": null, "raman_active": true, "kinetic_energy": "O 94%", "motion": "stretches Zn–O antisymmetrically"}, {"frequency_cm-1": 488, "symmetry": "B1u (∥ c)", "relative_intensity": 0, "raman_active": false, "kinetic_energy": "O 96%", "motion": "bends ZnO₅ groups"}, {"frequency_cm-1": 500, "symmetry": "Ag", "relative_intensity": null, "raman_active": true, "kinetic_energy": "O 97%", "motion": "stretches Zn–O antisymmetrically"}, {"frequency_cm-1": 520, "symmetry": "B2g", "relative_intensity": null, "raman_active": true, "kinetic_energy": "O 93%", "motion": "stretches Zn–O"}, {"frequency_cm-1": 533, "symmetry": "B3u (∥ a)", "relative_intensity": 0, "raman_active": false, "kinetic_energy": "O 96%", "motion": "stretches Zn–O"}, {"frequency_cm-1": 552, "symmetry": "B3u (∥ a)", "relative_intensity": 0, "raman_active": false, "kinetic_energy": "O 99%", "motion": "bends ZnO₅ groups"}, {"frequency_cm-1": 563, "symmetry": "B2g", "relative_intensity": null, "raman_active": true, "kinetic_energy": "O 99%", "motion": "bends ZnO₅ groups"}, {"frequency_cm-1": 565, "symmetry": "B1u (∥ c)", "relative_intensity": 4, "raman_active": false, "kinetic_energy": "O 97%", "motion": "stretches Zn–O"}, {"frequency_cm-1": 572, "symmetry": "B2g", "relative_intensity": null, "raman_active": true, "kinetic_energy": "O 97%", "motion": "stretches Zn–O"}, {"frequency_cm-1": 574, "symmetry": "B1u (∥ c)", "relative_intensity": 0, "raman_active": false, "kinetic_energy": "O 96%", "motion": "stretches Zn–O"}, {"frequency_cm-1": 587, "symmetry": "B3u (∥ a)", "relative_intensity": 0, "raman_active": false, "kinetic_energy": "O 99%", "motion": "stretches Zn–O"}, {"frequency_cm-1": 589, "symmetry": "Ag", "relative_intensity": null, "raman_active": true, "kinetic_energy": "O 99%", "motion": "stretches Zn–O symmetrically"}]}, "structure": {"cell": {"a": 12.468, "b": 5.768, "c": 7.15}, "sites": [["Ba", "4c", 0.0998, 0.25, 0.0764], ["Gd", "4c", 0.2075, 0.25, 0.6189], ["Gd", "4c", 0.4254, 0.25, 0.8987], ["Zn", "4c", 0.3498, 0.25, 0.3087], ["O", "4c", 0.4006, 0.25, 0.5699], ["O", "8d", 0.0654, 0.5049, 0.668], ["O", "8d", 0.2248, 0.0035, 0.3551]], "relaxed_in": "r²SCAN", "starting_structure": "a measured one from the Crystallography Open Database"}, "ground_state": {"method": "r²SCAN", "program": "dft", "energy_above_hull_meV_per_atom": 0, "magnetic_order": "antiferromagnetic", "kind_of_order_is_decided_in_this_method": false}, "notes_on_the_results": {"notes": ["The field's k-mesh was a little too coarse. So HSE06's response is corrected by half of the change that PBEsol shows from that mesh to a converged one, since HSE06's electronic permittivity changed by about that share in our tests. Uncorrected, the mean electronic permittivity is 4.06. In our tests HSE06's electronic permittivity was 5% below the measured one in MnO, and 7 to 25% below PBEsol+U's in four oxides.", "The Born charges, as means over directions and each element's atoms, are 2.79 for Ba, 3.87 for Gd, 2.12 for Zn and −2.53 for O. A line's dipole needn't follow from the mean Born charges, since their principal values run from −3.19 to −1.86 for O.", "The remaining notes are on the crystal's structure and ground state.", "The magnetic order is undecided, since the lowest states are too close to rank with confidence."]}, "run_times": {"this_property": ["r²SCAN finite-difference Γ-point phonons with their ground state (36 atoms, 16 k-points, spin-polarised): 69 min on 16 vCPUs (Intel Xeon).", "r²SCAN single point with Berry-phase polarisation, 33 runs (36 atoms, 32 k-points, spin-polarised): 2.2 to 7.9 min each on 16 vCPUs, summing to 2.0 h.", "HSE06 single point (36 atoms, 6 k-points, spin-polarised): 64 s on 16 vCPUs (AMD EPYC).", "HSE06 DFPT permittivity and Born charges with their ground state (36 atoms, 6 k-points, spin-polarised): 21 min on 32 vCPUs (AMD EPYC).", "PBEsol single point (36 atoms, 16 k-points, spin-polarised): 37 s on 4 vCPUs (AMD EPYC).", "PBEsol single point (36 atoms, 80 k-points, spin-polarised): 71 s on 16 vCPUs (Intel Xeon).", "PBEsol single point with band energies, 4 runs (36 atoms, 80 k-points, spin-polarised): from 41 s (bands at 6 k-points) to 1.7 min (bands at 12 k-points) on 16 vCPUs, summing to 4.8 min.", "PBEsol DFPT permittivity and Born charges with their ground state, 2 runs (36 atoms, spin-polarised): 2.5 min (6 k-points) and 13 min (36 k-points, 144-point k-mesh for the field's response in a reduced basis) on 16 vCPUs.", "Together these used 68 vCPU-hours."]}}